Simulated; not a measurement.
{"formula": "C16H19OP", "space_group": "Pc", "property": "effective masses", "method": {"name": "r²SCAN+rVV10 without spin–orbit coupling or phonons, as the bare bands' conductivity masses, averaged over each edge's carriers at 300 K", "program": "The DFT code and BoltzTraP2 26.3.1"}, "notes": ["A carrier's mass is the harmonic mean over directions.", "The distance to the next band is the least at one k-point, among the states within 0.1 eV of the edge.", "A density-of-states mass gives the effective density of states at 300 K, and can lie under the conductivity mass where a band isn't parabolic.", "Coordinates of k are in the reciprocal axes of the conventional cell.", "The remaining notes are on the crystal's structure and ground state.", "In a crystal of molecules, the gap in r²SCAN+rVV10 was typically 35 to 45% narrower than by G₀W₀ in our tests."], "caution": "Some of these results are doubtful; see the notes after them.", "values": {"electron_mass_mₑ": 2.4, "electron_masses_by_direction_mₑ": {"at 17° from [101]": 1.1, "at 20° from a": 3.5, "along b": 9.0}, "electron_density_of_states_mass_mₑ": 2.8, "effective_density_of_conduction_states_at_300_K_per_cm3": 1.2e+20, "conduction_bottom_at": "Γ", "distance_to_the_next_conduction_band_eV": 0.17, "hole_mass_mₑ": 12, "hole_masses_by_direction_mₑ": {"at 11° from the normal to the ab plane": 9.3, "along b": 12, "at 11° from a": 16}, "hole_density_of_states_mass_mₑ": 8.0, "effective_density_of_valence_states_at_300_K_per_cm3": 5.6e+20, "valence_top_at": "zone-boundary point k = (0, 0.5, 0)", "distance_to_the_next_valence_band_eV": 0.0}, "structure": {"cell": {"a": 7.93, "b": 5.897, "c": 15.984, "beta": 116.26}, "sites": [["C", "2a", 0, 0.004, 0], ["C", "2a", 0.0226, 0.4172, 0.7331], ["C", "2a", 0.0463, 0.3267, 0.233], ["C", "2a", 0.0991, 0.3875, 0.9946], ["C", "2a", 0.1742, 0.0425, 0.5737], ["C", "2a", 0.2716, 0.3436, 0.0701], ["C", "2a", 0.3116, 0.126, 0.1086], ["C", "2a", 0.459, 0.0219, 0.4338], ["C", "2a", 0.4717, 0.03, 0.8521], ["C", "2a", 0.5123, 0.2356, 0.474], ["C", "2a", 0.533, 0.1331, 0.3084], ["C", "2a", 0.5727, 0.3989, 0.4304], ["C", "2a", 0.5807, 0.3499, 0.347], ["C", "2a", 0.7051, 0.2283, 0.1847], ["C", "2a", 0.9085, 0.1944, 0.2574], ["C", "2a", 0.9638, 0.2178, 0.959], ["H", "2a", 0.0304, 0.2707, 0.1646], ["H", "2a", 0.0399, 0.3583, 0.8013], ["H", "2a", 0.0713, 0.4456, 0.4629], ["H", "2a", 0.128, 0.3308, 0.7181], ["H", "2a", 0.1891, 0.2816, 0.2831], ["H", "2a", 0.2055, 0.2104, 0.6042], ["H", "2a", 0.3745, 0.4785, 0.0984], ["H", "2a", 0.4072, 0.1043, 0.9661], ["H", "2a", 0.4336, 0.1973, 0.8214], ["H", "2a", 0.5087, 0.2725, 0.5397], ["H", "2a", 0.6149, 0.4349, 0.9618], ["H", "2a", 0.6229, 0.4802, 0.312], ["H", "2a", 0.6618, 0.4053, 0.183], ["H", "2a", 0.6913, 0.187, 0.115], ["H", "2a", 0.831, 0.2504, 0.8988], ["H", "2a", 0.8843, 0.3605, 0.6814], ["H", "2a", 0.9235, 0.2476, 0.326], ["H", "2a", 0.8929, 0.1267, 0.4738], ["H", "2a", 0.9434, 0.014, 0.2631], ["P", "2a", 0.5381, 0.0484, 0.201], ["O", "2a", 0.5718, 0.2014, 0.7007]], "relaxed_in": "r²SCAN+rVV10", "starting_structure": "a measured one from the Crystallography Open Database"}, "ground_state": {"method": "r²SCAN+rVV10", "program": "dft", "energy_above_hull_meV_per_atom": 111, "magnetic_order": "none"}, "notes_on_the_results": {"notes": ["The remaining notes are on the crystal's structure and ground state.", "Its volume ends 5% smaller than in the measured structure from which it began. The calculation leaves out thermal and zero-point expansion."], "on_the_method": {"known_error": "We have no test on crystals of molecules or on bands as narrow as its holes', whose masses depend strongly on the functional, and whose real carriers often hop as small polarons."}}, "run_times": {"this_property": ["r²SCAN+rVV10 single point with band energies, 6 runs (74 atoms, 18 k-points): from 24 s (bands at 30 k-points) to 3.3 min (bands at 256 k-points) on 16 vCPUs, summing to 9.3 min.", "BoltzTraP2, band interpolation and Boltzmann transport (74 atoms, 12 bands, 531 irreducible k-points): 13 s on 4 vCPUs (AMD EPYC).", "Together these used 2.5 vCPU-hours."]}}